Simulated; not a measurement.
{"series": "Ions by the loss of Cl from SiCl2IX, in the gas", "what_changes": "the ligand X", "about": "These values are gathered from the members' own records, and the series may have further members that aren't given here. A pair of members is compared in the methods that have both. The methods disagree on it if two put it in opposite orders, each by more than any stated margin, and it's otherwise too close to tell if one is within that margin. Signs are counted likewise. A percentage is null where the mean size is within the margin. Agreement between methods doesn't show that they're right.", "quantities": [{"quantity": "the threshold at 0 K of dissociative attachment, with the electron on what is lost, in eV", "methods_and_checks": ["A threshold is the least energy that an electron has to bring for the parts at rest, with no barrier or resonance calculated, and a negative one means that the step gives out energy. Single points in PySCF, in a triple-zeta basis with diffuse functions (quadruple zeta for CCSD(T)), on ωB97X-D3(BJ) structures, with a shared spin–orbit shift and, unless the value is vertical, zero-point energy. A member may never have been made. Each ion has the lowest form that any start reached. Other isomers weren't searched for, and may lie lower. Thresholds of attachment aren't checked against measurements."], "members": [{"member": "e⁻ + SiHCl2I → SiHClI + Cl⁻ (X = H)", "ωB97M-V": 1.07, "PBE0-D3(BJ)": 0.96, "r²SCAN-D4": 0.9, "B2GP-PLYP-D3(BJ)": 1.01, "CCSD(T)": 1.06}, {"member": "e⁻ + SiFCl2I → SiFClI + Cl⁻ (X = F)", "ωB97M-V": 1.14, "PBE0-D3(BJ)": 1.03, "r²SCAN-D4": 0.97, "B2GP-PLYP-D3(BJ)": 1.07, "CCSD(T)": 1.15}, {"member": "e⁻ + SiCl2BrI → SiClBrI + Cl⁻ (X = Br)", "ωB97M-V": 0.96, "PBE0-D3(BJ)": 0.84, "r²SCAN-D4": 0.77, "B2GP-PLYP-D3(BJ)": 0.89, "CCSD(T)": 0.95}], "agreement": {"margin": 0.05, "all methods": {"on_each_member's_sign": {"agree": 3, "disagree": 0}, "on_each_pair's_order": {"agree": 3, "disagree": 0}}, "PBE0-D3(BJ) against ωB97M-V": {"on_each_member's_sign": {"agree": 3, "disagree": 0}, "on_each_pair's_order": {"agree": 3, "disagree": 0}, "mean_difference": -0.113, "mean_absolute_difference_as_percent_of_the_mean_size": 10.7, "mean_absolute_difference_in_changes_between_members_as_percent_of_their_mean_size": 5.6}, "r²SCAN-D4 against ωB97M-V": {"on_each_member's_sign": {"agree": 3, "disagree": 0}, "on_each_pair's_order": {"agree": 3, "disagree": 0}, "mean_difference": -0.177, "mean_absolute_difference_as_percent_of_the_mean_size": 16.7, "mean_absolute_difference_in_changes_between_members_as_percent_of_their_mean_size": 11.1}, "B2GP-PLYP-D3(BJ) against ωB97M-V": {"on_each_member's_sign": {"agree": 3, "disagree": 0}, "on_each_pair's_order": {"agree": 3, "disagree": 0}, "mean_difference": -0.0667, "mean_absolute_difference_as_percent_of_the_mean_size": 6.3, "mean_absolute_difference_in_changes_between_members_as_percent_of_their_mean_size": 5.6}, "CCSD(T) against ωB97M-V": {"on_each_member's_sign": {"agree": 3, "disagree": 0}, "on_each_pair's_order": {"agree": 3, "disagree": 0}, "mean_difference": -0.00333, "mean_absolute_difference_as_percent_of_the_mean_size": 0.9, "mean_absolute_difference_in_changes_between_members_as_percent_of_their_mean_size": 11.1}}}, {"quantity": "the threshold at 0 K of dissociative ionisation, in eV", "methods_and_checks": ["A threshold is the least energy that an electron has to bring for the parts at rest, with no barrier or resonance calculated, and a negative one means that the step gives out energy. Single points in PySCF, in a triple-zeta basis with diffuse functions (quadruple zeta for CCSD(T)), on ωB97X-D3(BJ) structures, with a shared spin–orbit shift and, unless the value is vertical, zero-point energy. A member may never have been made. Each ion has the lowest form that any start reached. Other isomers weren't searched for, and may lie lower. The check that follows covers only the members that are marked as within it. On 16 measured thresholds of dissociative ionisation (of halomethanes, three hydrides and three carbonyls), ωB97M-V is off by a mean of 0.25 eV (2.1%), which passes the limit of 3% that was set beforehand, as do its trends."], "members": [{"member": "e⁻ + SiHCl2I → SiHClI⁺ + Cl + 2 e⁻ (X = H)", "ωB97M-V": 12.15, "PBE0-D3(BJ)": 12.14, "r²SCAN-D4": 12.15, "B2GP-PLYP-D3(BJ)": 12.04, "CCSD(T)": 12.12}, {"member": "e⁻ + SiFCl2I → SiFClI⁺ + Cl + 2 e⁻ (X = F)", "ωB97M-V": 12.48, "PBE0-D3(BJ)": 12.46, "r²SCAN-D4": 12.48, "B2GP-PLYP-D3(BJ)": 12.37, "CCSD(T)": 12.45}, {"member": "e⁻ + SiCl2BrI → SiClBrI⁺ + Cl + 2 e⁻ (X = Br)", "ωB97M-V": 12.02, "PBE0-D3(BJ)": 11.97, "r²SCAN-D4": 11.97, "B2GP-PLYP-D3(BJ)": 11.89, "CCSD(T)": 11.97}], "agreement": {"margin": 0.05, "all methods": {"on_each_member's_sign": {"agree": 3, "disagree": 0}, "on_each_pair's_order": {"agree": 3, "disagree": 0}}, "PBE0-D3(BJ) against ωB97M-V": {"on_each_member's_sign": {"agree": 3, "disagree": 0}, "on_each_pair's_order": {"agree": 3, "disagree": 0}, "mean_difference": -0.0267, "mean_absolute_difference_as_percent_of_the_mean_size": 0.2, "mean_absolute_difference_in_changes_between_members_as_percent_of_their_mean_size": 8.7}, "r²SCAN-D4 against ωB97M-V": {"on_each_member's_sign": {"agree": 3, "disagree": 0}, "on_each_pair's_order": {"agree": 3, "disagree": 0}, "mean_difference": -0.0167, "mean_absolute_difference_as_percent_of_the_mean_size": 0.1, "mean_absolute_difference_in_changes_between_members_as_percent_of_their_mean_size": 10.9}, "B2GP-PLYP-D3(BJ) against ωB97M-V": {"on_each_member's_sign": {"agree": 3, "disagree": 0}, "on_each_pair's_order": {"agree": 3, "disagree": 0}, "mean_difference": -0.117, "mean_absolute_difference_as_percent_of_the_mean_size": 1.0, "mean_absolute_difference_in_changes_between_members_as_percent_of_their_mean_size": 4.3}, "CCSD(T) against ωB97M-V": {"on_each_member's_sign": {"agree": 3, "disagree": 0}, "on_each_pair's_order": {"agree": 3, "disagree": 0}, "mean_difference": -0.0367, "mean_absolute_difference_as_percent_of_the_mean_size": 0.3, "mean_absolute_difference_in_changes_between_members_as_percent_of_their_mean_size": 4.3}}}, {"quantity": "the threshold at 0 K of dissociative attachment, with the electron on what remains, in eV", "methods_and_checks": ["A threshold is the least energy that an electron has to bring for the parts at rest, with no barrier or resonance calculated, and a negative one means that the step gives out energy. Single points in PySCF, in a triple-zeta basis with diffuse functions (quadruple zeta for CCSD(T)), on ωB97X-D3(BJ) structures, with a shared spin–orbit shift and, unless the value is vertical, zero-point energy. A member may never have been made. Each ion has the lowest form that any start reached. Other isomers weren't searched for, and may lie lower. Thresholds of attachment aren't checked against measurements."], "members": [{"member": "e⁻ + SiHCl2I → SiHClI⁻ + Cl (X = H)", "ωB97M-V": 1.98, "PBE0-D3(BJ)": 2.01, "r²SCAN-D4": 2.08, "B2GP-PLYP-D3(BJ)": 2.02, "CCSD(T)": 1.99}, {"member": "e⁻ + SiFCl2I → SiFClI⁻ + Cl (X = F)", "ωB97M-V": 1.63, "PBE0-D3(BJ)": 1.69, "r²SCAN-D4": 1.77, "B2GP-PLYP-D3(BJ)": 1.68, "CCSD(T)": 1.69}, {"member": "e⁻ + SiCl2BrI → SiClBrI⁻ + Cl (X = Br)", "ωB97M-V": 1.33, "PBE0-D3(BJ)": 1.37, "r²SCAN-D4": 1.43, "B2GP-PLYP-D3(BJ)": 1.36, "CCSD(T)": 1.35}], "agreement": {"margin": 0.05, "all methods": {"on_each_member's_sign": {"agree": 3, "disagree": 0}, "on_each_pair's_order": {"agree": 3, "disagree": 0}}, "PBE0-D3(BJ) against ωB97M-V": {"on_each_member's_sign": {"agree": 3, "disagree": 0}, "on_each_pair's_order": {"agree": 3, "disagree": 0}, "mean_difference": 0.0433, "mean_absolute_difference_as_percent_of_the_mean_size": 2.6, "mean_absolute_difference_in_changes_between_members_as_percent_of_their_mean_size": 4.6}, "r²SCAN-D4 against ωB97M-V": {"on_each_member's_sign": {"agree": 3, "disagree": 0}, "on_each_pair's_order": {"agree": 3, "disagree": 0}, "mean_difference": 0.113, "mean_absolute_difference_as_percent_of_the_mean_size": 6.9, "mean_absolute_difference_in_changes_between_members_as_percent_of_their_mean_size": 6.2}, "B2GP-PLYP-D3(BJ) against ωB97M-V": {"on_each_member's_sign": {"agree": 3, "disagree": 0}, "on_each_pair's_order": {"agree": 3, "disagree": 0}, "mean_difference": 0.04, "mean_absolute_difference_as_percent_of_the_mean_size": 2.4, "mean_absolute_difference_in_changes_between_members_as_percent_of_their_mean_size": 3.1}, "CCSD(T) against ωB97M-V": {"on_each_member's_sign": {"agree": 3, "disagree": 0}, "on_each_pair's_order": {"agree": 3, "disagree": 0}, "mean_difference": 0.03, "mean_absolute_difference_as_percent_of_the_mean_size": 1.8, "mean_absolute_difference_in_changes_between_members_as_percent_of_their_mean_size": 7.7}}}]}